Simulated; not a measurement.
{"formula": "SrMg5Sn2", "space_group": "Immm", "property": "orbital make-up of the electronic states", "method": {"name": "r²SCAN, with Löwdin's projections of the states", "program": "our DFT code", "known_error": "In our tests on 61 crystals, our DFT code and VASP agreed within 0.05 eV on a centre and 1 point on a share nine times in ten, but another choice of orbitals often changes a share by 10 to 60% of itself, and typically moves a centre by 0.1 eV, or by 0.3 for an early metal's d and 0.7 for a metal's p."}, "notes": ["Our DFT code projects the states on free atoms' orbitals, made orthogonal by Löwdin's method, and our own script averages over energy, so counts and shares are approximate.", "A shell's centre is the mean energy of the middle 80% of its filled states, over all its element's atoms, and its marks are the means around their 10% and 90% points. Its count includes its share of the bonds, so a formally empty shell has one too.", "Energies are from the Fermi level, and states are counted down to −17 eV. A shell may have gaps between its marks, so its centre is a mean and needn't be a level. Weight in a distant band can pull a mark far out, and the centre too.", "Densities of states are of both spins, and are converged to about 5%, except beside narrow peaks and in dips. Those at the Fermi level are averaged over about 0.1 eV, so beside a steep edge they take in its tail.", "The empty d shell of Sr is projected on for the shares, and not for the counts.", "The d shell of Sr is wide enough to take in part of the neighbours' states, so its weight at the Fermi level can be too high.", "These states are calculated without spin–orbit coupling, which would split Sn 5p."], "caution": "Some of these results are doubtful; see the notes after them.", "structure": {"cell": {"a": 4.53, "b": 8.484, "c": 11.035}, "sites": [["Sr", "2a", 0, 0, 0], ["Mg", "2d", 0.5, 0, 0.5], ["Mg", "8l", 0, 0.181, 0.3557], ["Sn", "4j", 0.5, 0, 0.2384]], "relaxed_in": "r²SCAN", "starting_structure": "a calculated one from the Alexandria database"}, "values": {"filled_shells": {"Sn 5s": {"electrons_per_atom": 1.8, "centre_eV": -7.69, "lower_mark_eV": -8.7, "upper_mark_eV": -3.6}, "Sn 5p": {"electrons_per_atom": 4.5, "centre_eV": -2.46, "lower_mark_eV": -4.4, "upper_mark_eV": -0.8}}, "states_at_the_fermi_level_per_eV_per_atom": 0.28, "mean_states_per_eV_per_atom_in_ranges_from_the_fermi_level": {"−1.5 to 0 eV": 0.37, "−0.3 to 0 eV": 0.26, "0 to 0.3 eV": 0.23, "0 to 1.5 eV": 0.4}, "shares_at_the_fermi_level_percent": {"Sn 5p": 28, "Sr 4d": 16, "Sn 5s": 3, "the rest": 53}, "states_at_the_fermi_level_per_eV_per_atom_of_its_element": {"Sr 4d": 0.37, "Sn 5s": 0.037, "Sn 5p": 0.31}}, "ground_state": {"method": "r²SCAN", "program": "our DFT code", "energy_above_hull_meV_per_atom": 47, "magnetic_order": "none"}, "notes_on_the_results": {"notes": ["Within 1.5 eV of the Fermi level the density of states, per eV and atom and averaged over about 0.1 eV, is highest (0.62) at the upper end of that range. Within 1.5 eV of the Fermi level it is lowest (0.18) at +0.30 eV.", "The rest of the states lies in shells that aren't named, such as most elements' outer s, or in no orbital, as between the atoms. At the Fermi level it is so large that the named shells are a poor description. Most metals' empty p shells aren't projected on, so their neighbours' counts and shares take in part of that weight."]}, "run_times": {"this_property": ["Our DFT code, r²SCAN single point with density of states, 2 runs (8 atoms, 9×9×9 k-mesh, 17×17×17 k-mesh for the density of states): 42 to 52 s each on 16 vCPUs (AMD EPYC).", "Of these, the runs added for the analysis of the shells (methods run: r²SCAN) used 11 vCPU-minutes.", "Of these, the runs added for the analysis of the Fermi level (methods run: r²SCAN) used 14 vCPU-minutes.", "A calculation may also rest on runs that weren't added for it."]}}